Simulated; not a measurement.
{"formula": "BaNpVO6", "space_group": "P312", "property": "magnetic ordering temperature, exchange couplings and magnons", "method": {"name": "r²SCAN+U (U = 1 eV on Np and 1 eV on V) fit to collinear orders' energies, with a classical Monte Carlo", "program": "The DFT code and UppASD 6.0.2", "known_error": "On oxides and fluorides with a U it was mostly too low, and came within a quarter of the measured ordering temperature for 7 of 9 in our first test but only 1 of 11 in a second, where it gave 0.1 to 2 times the measured one, and it was far too high for a ferromagnetic iodide."}, "notes": ["These values belong to the calculated collinear order, which may well not be the real one, and another order would have others.", "The couplings are from the energies of collinear orders, with the relaxed crystal held. 14 runs were made, in cells of up to 18 atoms. The k-meshes have 64 to 150 points.", "The Curie–Weiss temperature is much rougher than an ordering temperature, and can have the wrong sign where couplings compete.", "With the same couplings, quantum spins S would have mean-field and Curie–Weiss temperatures (S + 1)/S times as large as these classical ones.", "With a U the couplings and magnons may still be too strong. Classical spins order too low, which can hide that in the temperature.", "The remaining notes are on the crystal's structure and ground state.", "The ground state's moments on neptunium are the spins alone, without the orbital moments that spin–orbit coupling brings. The real moments on neptunium, and their order, may be quite different, or they may vanish.", "In our tests on oxides, the gap in r²SCAN with a U missed measured ones by 0.5 eV on average, and was about as often too wide as too narrow.", "r²SCAN+U can choose the wrong magnetic order, or give one to a crystal that really has none."], "caution": "Some of these results are doubtful; see the notes after them.", "values": {"curie_temperature_K": null}, "structure": {"cell": {"a": 5.378, "c": 5.703}, "sites": [["Ba", "1a", 0, 0, 0], ["Np", "1d", "1/3", "2/3", 0.5], ["V", "1f", "2/3", "1/3", 0.5], ["O", "6l", 0.3892, 0.0176, 0.3098]], "relaxed_in": "r²SCAN+U (U = 1 eV on Np and 1 eV on V)", "starting_structure": "a calculated one from the Alexandria database"}, "ground_state": {"method": "r²SCAN+U", "program": "dft", "energy_above_hull_meV_per_atom": 144, "magnetic_order": "ferromagnetic", "kind_of_order_is_decided_in_this_method": false}, "notes_on_the_results": {"notes": ["Because of the f moments of Np, none of the figures below is given as a value.", "They are fitted to E = −Σ J e·e over pairs of unit vectors, so a positive J favours parallel spins. There are 7 couplings, out to 6.5 Å, which take in those of longer bonds. Of the couplings, 3 are too small to tell from none, and taken as none. The fit misses the energies by 0.09 meV per spin, where those energies span 43 meV per spin. The spins are Np 1.0 and V 1.0 μB, by the orders' net moments. Spin–orbit coupling is left out, and the functional describes the f moments of Np badly, so what follows may be far from the truth.", "The chief couplings in meV, each with the first atom's number of such neighbours: Np–V +14.1 (3 at 3.10 Å), +0.14 (3 at 6.21 Å); Np–Np −0.43 (6 at 5.38 Å); V–V +0.46 (6 at 5.38 Å).", "All of one atom's couplings add up to: Np +40.1, V +45.4 meV.", "In the model this order is stable against every small turn, so no spiral, canting or other order lies lower.", "In a classical Monte Carlo (UppASD) it orders at 61 K, against 166 K in mean field. In one direction its order has next to no stiffness, since its layers or chains are hardly coupled or since couplings cancel, and a lone layer or chain of such spins never quite orders. So the Monte Carlo's figure is only an estimate: the temperature at which the order spreads across the finite sample that was simulated, or across one of its layers. Whether and where the real crystal orders would depend on its anisotropy and on quantum fluctuations, which are left out. The Curie–Weiss temperature is +165 K for these classical spins.", "Magnons, by UppASD's linear spin-wave theory without anisotropy: their band is 171 meV wide, and some spins twist almost freely, at least in one direction, so no stiffness is given for the long waves.", "The remaining notes are on the crystal's structure and ground state.", "The magnetic order is undecided, since the lowest states are too close to rank with confidence.", "The gap depends on the order: in r²SCAN+U and on the same k-points, another state, with opposed spins and no net moment, has a gap that is 0.09 eV wider."]}, "run_times": {"this_property": ["r²SCAN+U single point, 8 runs (18 atoms, spin-polarised): from 18 s (80 k-points) to 54 s (64 k-points) on 16 vCPUs, summing to 5.2 min.", "r²SCAN+U single point, 8 runs (spin-polarised): from 45 s (9 atoms, 150 k-points) to 87 s (18 atoms, 75 k-points) on 4 vCPUs (Intel Xeon), summing to 8.2 min.", "UppASD, classical Heisenberg Monte Carlo temperature scan with the model's ground state and spin waves (2 spins and 12 couplings per cell, supercells of some thousands of spins): 30 s on 16 vCPUs (AMD EPYC).", "Together these used 2.1 vCPU-hours."]}}